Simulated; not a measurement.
{"formula": "LaAgCu2F8", "space_group": "I-4", "property": "Bader charges", "method": {"name": "r²SCAN+U (U = 3 eV on Cu), with Bader's analysis of the density", "program": "our DFT code", "known_error": "In our tests on over 100 crystals, our DFT code's and VASP's mean charges of an element differed by 0.01 e in the median, and by about 0.3 e at most, in perchlorates, where our DFT code's match a calculation with all the electrons."}, "notes": ["A Bader charge is not an oxidation state: in a salt it's usually smaller, and in an alloy it also counts how the atoms share the space.", "Our own script averages the atoms' charges, and gives any maximum of the density on a bond between two like atoms of a non-metal or metalloid to those atoms.", "The remaining notes are on the crystal's structure and ground state.", "In our tests on five chlorides and bromides, the gap in r²SCAN with a U was up to 1.5 eV too narrow. We have tested no fluoride, whose gap may be several eV too narrow.", "r²SCAN+U can choose the wrong magnetic order, or give one to a crystal that really has none.", "Where Cu is beyond divalent, the gap and the moments can be false: r²SCAN with a U gave both to LaCuO₃, whose films are paramagnetic metals (Wang et al., arXiv:2504.07369, 2025)."], "caution": "The crystal's structure or ground state is in some doubt; see the notes after the results.", "values": {"mean_charges_e": {"Ag": 0.83, "La": 2.4, "Cu": 1.4, "F": -0.75}, "mean_basin_volumes_Å3": {"Ag": 18.1, "La": 17.4, "Cu": 11.7, "F": 13.6}}, "structure": {"cell": {"a": 5.682, "c": 10.367}, "sites": [["Ag", "2a", 0, 0, 0], ["La", "2c", 0, 0.5, 0.25], ["Cu", "2b", 0, 0, 0.5], ["Cu", "2d", 0, 0.5, 0.75], ["F", "8g", 0.1205, 0.2949, 0.4482], ["F", "8g", 0.1437, 0.7882, 0.795]], "relaxed_in": "r²SCAN+U (U = 3 eV on Cu)", "starting_structure": "a calculated one from the Alexandria database"}, "ground_state": {"method": "r²SCAN+U", "program": "our DFT code", "energy_above_hull_meV_per_atom": 93, "magnetic_order": "ferromagnetic", "kind_of_order_is_decided_in_this_method": false}, "notes_on_the_results": {"notes": ["The remaining notes are on the crystal's structure and ground state.", "The magnetic order is undecided, since the lowest states are too close to rank with confidence.", "The gap depends on the order: in r²SCAN+U and on the same k-points, another state, with opposed spins and no net moment, has a gap that is 0.06 eV wider."]}, "run_times": {"this_property": ["Our DFT code, r²SCAN+U single point with Bader charges (12 atoms, 256 k-points, spin-polarised): 30 s on 16 vCPUs (AMD EPYC)."]}}